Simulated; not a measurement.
{"formula": "SbOF", "space_group": "Pnma", "property": "point defect", "of": {"defect": "O vacancy"}, "method": {"name": "HSE06 supercell at one k-point, with the atoms held where r²SCAN+rVV10 left them after a search in PBEsol, and corrected for its size", "program": "VASP 6.6.1, with our DFT code for the band gap and the permittivities, and pydefect 0.10.1 for the correction", "known_error": "Seven anion vacancies' levels were 0.5 eV from measured ones on average."}, "notes": ["Charges from +2 to −4 were calculated, in a supercell of 48 atoms whose images lie 9.8 Å apart. There, at one mean-value k-point, away from Γ, VASP relaxed 20 defect structures with PBEsol, and then, with r²SCAN+rVV10, the best at each charge that the defect held. A relaxation stops, often at its first step in the second functional, once it is predicted to gain under 4 meV more in the first or 8 meV in the second, and that gain is counted. One that runs out of steps may have up to 50 meV left. The size correction (after Kumagai and Oba) uses a static permittivity of 7 to 44 by axis.", "Only the nearest neighbours are listed, so longer bonds may be left out.", "The remaining notes are on the crystal's structure and ground state.", "The gap in r²SCAN+rVV10 is typically 20 to 30% too narrow, by our tests."], "caution": "Some of these results are doubtful; see the notes after them.", "structure": {"cell": {"a": 8.861, "b": 4.074, "c": 5.36}, "sites": [["Sb", "4c", 0.0718, 0.25, 0.2188], ["O", "4c", 0.4426, 0.25, 0.5891], ["F", "4c", 0.2666, 0.25, 0.0428]], "relaxed_in": "r²SCAN+rVV10", "starting_structure": "a measured one from the Crystallography Open Database"}, "values": {"host_band_gap_eV": 4.18, "stable_charges": [2, 0], "further_charges_may_be_stable": true, "transition_levels": [{"charges": "+2/0", "above_valence_band_eV": 2.45, "below_conduction_band_eV": 1.74}]}, "ground_state": {"method": "r²SCAN+rVV10", "program": "our DFT code", "energy_above_hull_meV_per_atom": 0, "magnetic_order": "none"}, "notes_on_the_results": {"notes": ["VASP then ran HSE06 on seven of the defect's structures and on the perfect cell, with the atoms held. Those are the states that were stable in r²SCAN or might become so, and the hybrid hasn't tested any other charge. The valence-band top is the perfect cell's highest level, moved by r²SCAN's step from its k-point to the true top, and the gap of 4.2 eV is HSE06's by our DFT code. These values leave out spin–orbit coupling, which narrows the ground state's gap by 0.03 eV.", "The study in r²SCAN has these doubts. A charge more negative than −2 would be unusual for this defect, and isn't counted. Whether a charge more negative than 0 is stable isn't known, since that turns on an energy that this method can't give. The hybrid ran only on its structures, so a level beside a charge of −4 isn't settled here either.", "As the Fermi level rises through the gap, the defect's charge seems to go from +2 to 0, then −4. (+2/0) lies 2.45 eV above the valence-band top and 1.74 eV below the conduction-band bottom. It takes more than one electron at once (negative U), and there the charge +1 lies 0.60 eV higher. (0/−4) isn't settled, and came out 3.18 eV above the valence-band top and 1.01 eV below the conduction-band bottom. It takes more than one electron at once (negative U), and there the charge −1 lies 0.56 eV higher, −2 lies 0.30 eV higher and −3 lies 0.15 eV higher.", "Counting from the valence-band top, the study from r²SCAN+rVV10's energies, in the same gap, has (+2/0) at 2.31 eV; (0/−4) at 3.04 eV. Not all of that study's levels are settled.", "At a charge of +2, its 3 nearest Sb (at first 2.01 to 2.16 Å away) move about 0.2 Å outwards. At a charge of 0, its 3 nearest Sb (at first 2.01 to 2.16 Å away) move by up to 0.1 Å outwards and 0.2 Å inwards. At a charge of −4, one O atom nearby moves 1.8 Å, and then has 2 Sb at 1.99 to 2.21 Å.", "At a charge of −2 at least one starting structure didn't settle, or rearranged the whole cell, and is left out. At a charge of −4 the defect has more electrons than its kind usually holds. The extra electrons may be trapped on the host's atoms beside it, and no run shows whether they would be lower if trapped far away.", "HSE06 often makes so wide a gap too narrow, by a few tenths of an eV or, in the widest, by over 2 eV, so levels may lie further from one edge or both than is given, and one just inside the true gap may be missed."]}, "run_times": {"this_property": ["Our DFT code, r²SCAN single point, 2 runs (12 atoms): 7 s (48 k-points) and 9 s (180 k-points) on 4 vCPUs (AMD EPYC).", "Our DFT code, r²SCAN single point with band energies, 4 runs (12 atoms): from 9 s (48 k-points, bands at 6 k-points) to 19 s (48 k-points, bands at 84 k-points) on 4 vCPUs (AMD EPYC), summing to 52 s.", "Our DFT code, HSE06 single point with band energies (12 atoms, 32 k-points, bands at 3 k-points): 36 s on 16 vCPUs (AMD EPYC).", "Our DFT code, r²SCAN DFPT Γ-point phonons, permittivity and Born charges with their ground state (12 atoms, 48 k-points, further k-points of its own for the field's response): 24 s on 16 vCPUs (AMD EPYC).", "pydefect, finite-size charge corrections, 28 runs: 2 to 3 s each on 4 vCPUs, summing to 59 s.", "Its runs, timed or not, include those on the perfect crystal, and the semilocal search for the defect's structures."]}}